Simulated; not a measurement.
{"material": "amorphous As₄₄Ge₂₂Se₃₄", "family": "infrared chalcogenide glasses", "design": {"base": "As", "second": "Ge", "second_percent": 22, "third": "Se", "third_percent": 34, "fourth": null, "fourth_percent": 0}, "nominal_atomic_percent": {"As": 44.0, "Ge": 22.0, "Se": 34.0}, "method": "One cell of this glass, which learned potentials quenched from the melt and DFT then relaxed. One cell's values scatter about the glass's. The melts were cooled under a load, which was chosen to bring six trial glasses near their measured densities. So fast a quench leaves more disorder than a real glass has, and the composition may really crystallise or unmix. VASP then calculated the cells in r²SCAN+rVV10 at one k-point, without spin. A cell counts as relaxed if no force is over 0.15 eV/Å. A learned potential proposes how the ions follow a strain or a field, and directions in which it slides are pinned. That can leave one cell's modulus a fifth too high. The moduli are Voigt's averages, an upper bound. Neighbours are counted within 0.4 Å of the sum of their covalent radii but not across four-membered rings, and their means are over the atoms. The mean bond length averages each kind of bond's median. The formation energy is from the elements' crystals and molecules, whose runs had their own cutoff and k-meshes, with no correction. The electrons' responses are plain r²SCAN's. The spectrum is of independent electrons on a finer mesh, with the empty bands raised by HSE06's shift. Tauc's line is fitted where α is 100,000 to 400,000 per cm. The index is at 1550 nm, from that spectrum alone. The index leaves out the defects' absorption, below the Tauc gap or under 0.25 eV in r²SCAN. A nearly gapless cell's index can be a fifth from the others'.", "check_against_measurements": {"summary": "Against measurements on chalcogenide films and glasses, this method's mean error, and its root-mean-square error in a change, were: density 3% low and 4% (32 cases, and 1 with no value); Young's modulus 14% low and 20% (32 cases); index 7% high and 11% (18 cases); dielectric constant κ 4% high and 24% (8 cases, and 2 with no value); Tauc gap 22% low and 29% (27 cases). Over amorphous materials of all sorts, they were 1% high and 2% for 50 bond lengths, and 1% high and 13% for 53 coordination numbers. Between like materials the Tauc gap did no better than predicting no change. There were too few cases to judge dielectric constant κ. No formation energy or thermal conductivity was compared.", "properties": {"density": {"bar": "met", "least_change_taken_as_resolved": "10%"}, "Young's modulus": {"bar": "missed, with an error in a change of 20%, against a bar of 13% and 44% for predicting no change", "least_change_taken_as_resolved": "22%"}, "refractive index": {"bar": "missed, with an error in a change of 11%, against a bar of 3.5% and 22% for predicting no change", "least_change_taken_as_resolved": "13%"}, "mean bond length": {"bar": "missed, with an error in a change of 2.7% among films, against a bar of 2% and 22% for predicting no change", "least_change_taken_as_resolved": "4%"}, "mean coordination number": {"bar": "missed, with an error in a change of 13% (15% among films), against a bar of 10% and 69% for predicting no change", "least_change_taken_as_resolved": "17%"}}, "failed": {"Tauc gap, between like materials": "an error in a change of 29%, against a bar of 9% and 24% for predicting no change"}}, "atoms_in_the_cell": {"As": 44, "Ge": 22, "Se": 34}, "density_g_per_cm3": 4.494, "youngs_modulus_gpa": 23.378, "mean_coordination": 2.9, "mean_bond_length_angstrom": 2.447, "formation_energy_ev_per_atom": -0.037, "static_dielectric_constant": 12.544, "refractive_index": 3.237, "tauc_gap_ev": 1.072, "bulk_modulus_gpa": 18.32, "shear_modulus_gpa": 9.08, "electronic_dielectric_constant": 9.53, "hse06_gap_between_levels_at_gamma_ev": 0.952, "failures": [], "structure_from_the_learned_potential": {"cubic_cell_side_angstrom": 14.013, "positions_angstrom": {"As": [[10.563, 4.755, 0.597], [5.481, 13.259, 11.804], [13.416, 1.618, 5.557], [4.128, 10.504, 5.268], [1.634, 2.522, 8.244], [0.105, 13.246, 7.874], [0.284, 3.8, 9.831], [11.094, 6.55, 5.645], [11.897, 8.111, 10.514], [10.698, 1.251, 13.188], [3.015, 9.497, 3.298], [12.365, 4.921, 12.903], [11.152, 9.315, 12.537], [8.221, 1.22, 13.042], [6.904, 4.531, 7.534], [11.707, 0.525, 4.144], [1.247, 13.325, 13.296], [2.605, 6.808, 1.519], [12.681, 8.265, 0.184], [9.997, 4.449, 10.061], [5.828, 4.701, 13.863], [11.951, 7.638, 3.509], [5.752, 6.396, 6.412], [8.574, 12.77, 13.434], [2.737, 1.657, 10.287], [10.936, 4.327, 4.535], [3.802, 7.208, 3.666], [4.332, 1.638, 5.797], [13.453, 1.755, 10.912], [5.857, 0.082, 1.314], [8.388, 9.512, 5.954], [0.25, 7.578, 10.951], [12.287, 0.362, 9.22], [7.599, 0.26, 10.838], [7.107, 5.979, 4.386], [9.383, 12.599, 11.112], [2.119, 1.282, 2.334], [6.614, 1.98, 4.94], [10.681, 6.284, 11.668], [13.369, 4.044, 5.016], [6.108, 7.757, 3.027], [6.328, 11.636, 13.496], [11.453, 3.007, 11.636], [5.0, 1.237, 13.311]], "Ge": [[6.837, 5.592, 9.743], [6.039, 7.095, 0.567], [1.094, 10.171, 6.372], [2.572, 1.348, 13.902], [6.92, 9.788, 11.978], [5.886, 2.119, 2.614], [1.415, 9.352, 9.677], [4.919, 0.055, 7.592], [12.205, 11.919, 0.424], [3.686, 13.377, 2.249], [6.475, 10.037, 4.46], [7.071, 8.181, 7.486], [12.417, 11.88, 6.62], [12.01, 2.115, 7.525], [5.159, 8.843, 10.465], [9.022, 7.462, 4.76], [11.939, 5.355, 2.556], [7.587, 13.728, 5.129], [3.543, 4.617, 0.852], [4.785, 3.341, 7.531], [2.727, 12.974, 10.53], [9.907, 0.202, 5.81]], "Se": [[8.451, 7.291, 9.257], [3.624, 3.132, 2.885], [9.672, 2.183, 7.113], [13.032, 10.105, 1.697], [12.725, 9.607, 6.939], [12.499, 4.332, 8.334], [0.94, 8.896, 4.289], [1.974, 3.613, 13.385], [7.85, 8.063, 13.369], [13.474, 13.898, 0.832], [0.421, 11.706, 9.732], [9.744, 8.038, 2.568], [2.838, 4.59, 7.846], [2.716, 11.913, 0.6], [10.822, 2.441, 1.238], [8.618, 10.47, 10.405], [7.211, 3.778, 1.583], [7.344, 12.027, 3.43], [5.001, 1.752, 9.443], [9.96, 12.169, 1.273], [3.962, 8.043, 13.976], [12.621, 12.347, 4.277], [3.377, 12.461, 8.216], [10.227, 12.409, 7.322], [7.886, 4.169, 11.337], [5.541, 9.749, 8.339], [3.619, 12.741, 4.557], [4.806, 6.477, 10.622], [3.197, 9.94, 11.212], [12.323, 11.371, 12.16], [0.738, 8.546, 13.074], [2.06, 8.315, 7.718], [6.929, 12.882, 7.261], [0.027, 4.183, 2.682]]}}, "structure_relaxed_by_dft": {"cubic_cell_side_angstrom": 14.095, "positions_angstrom": {"As": [[10.518, 4.669, 0.523], [5.419, 13.096, 11.92], [13.453, 1.605, 5.708], [4.157, 10.652, 5.355], [1.743, 2.566, 8.322], [0.152, 13.249, 7.849], [0.31, 3.753, 9.894], [11.247, 6.67, 5.625], [11.951, 8.141, 10.576], [10.639, 1.293, 13.111], [3.164, 9.653, 3.325], [12.352, 4.735, 12.914], [11.168, 9.418, 12.535], [8.148, 1.133, 13.125], [6.998, 4.74, 7.495], [11.772, 0.537, 4.254], [1.209, 13.46, 13.389], [2.791, 6.89, 1.534], [12.702, 8.35, 0.117], [9.908, 4.614, 10.246], [5.616, 4.236, 13.842], [12.106, 7.581, 3.405], [5.838, 6.61, 6.419], [8.615, 12.78, 13.542], [2.35, 1.506, 10.494], [10.87, 4.379, 4.682], [4.005, 7.368, 3.674], [4.458, 1.707, 5.873], [13.995, 1.545, 10.963], [5.788, 0.109, 1.297], [8.472, 9.729, 6.057], [0.262, 7.629, 11.002], [12.563, 0.263, 9.373], [7.511, 0.13, 10.963], [7.208, 6.275, 4.399], [9.454, 12.717, 11.216], [2.076, 1.282, 2.344], [6.718, 1.965, 4.932], [10.766, 6.342, 11.841], [13.322, 4.037, 5.124], [6.283, 8.031, 2.929], [6.41, 11.599, 13.578], [11.361, 2.969, 11.463], [4.955, 1.195, 13.321]], "Ge": [[6.827, 5.755, 9.739], [6.242, 6.797, 0.48], [1.189, 10.227, 6.402], [2.538, 1.398, 13.997], [7.079, 9.791, 12.002], [5.867, 2.116, 2.639], [1.502, 9.364, 9.703], [5.07, 0.193, 7.715], [12.243, 12.007, 0.391], [3.645, 13.468, 2.281], [6.514, 10.115, 4.552], [7.144, 8.387, 7.562], [12.505, 11.902, 6.664], [12.069, 2.013, 7.719], [5.225, 8.967, 10.521], [9.157, 7.694, 4.825], [11.836, 5.25, 2.583], [7.614, 13.756, 5.14], [3.505, 4.578, 0.91], [4.969, 3.398, 7.615], [2.707, 13.067, 10.551], [9.944, 0.14, 5.887]], "Se": [[8.42, 7.512, 9.4], [3.557, 3.109, 2.968], [9.722, 2.079, 7.269], [13.12, 10.169, 1.624], [12.851, 9.615, 6.887], [12.529, 4.257, 8.48], [1.017, 9.109, 4.223], [1.825, 3.647, 13.572], [7.948, 8.037, 13.328], [13.476, 13.996, 0.826], [0.477, 11.696, 9.75], [9.908, 8.28, 2.623], [3.021, 4.619, 8.091], [2.63, 12.004, 0.658], [10.82, 2.372, 1.148], [8.762, 10.611, 10.408], [7.04, 3.882, 1.65], [7.302, 12.104, 3.405], [5.474, 1.852, 9.385], [10.04, 12.218, 1.322], [4.164, 7.945, 14.011], [12.667, 12.427, 4.321], [3.51, 12.64, 8.282], [10.345, 12.457, 7.426], [7.792, 4.355, 11.398], [5.571, 9.936, 8.406], [3.588, 12.881, 4.605], [4.752, 6.621, 10.49], [3.231, 9.988, 11.289], [12.348, 11.502, 12.186], [0.708, 8.639, 13.113], [2.102, 8.309, 7.733], [6.924, 12.886, 7.228], [13.907, 4.025, 2.757]]}}, "run_times": ["melt and quench on a learned NEP in LAMMPS, and an anneal on PET-MAD-S 1.6, 6 runs (100 atoms): 823 to 996 s each on 4 vCPUs (AMD EPYC, Intel Xeon).", "r²SCAN+rVV10 relaxation in VASP, 6 runs (100 atoms): 412 to 1,402 s each on 16 vCPUs (AMD EPYC, Intel Xeon).", "r²SCAN response to a field in VASP, 4 runs (100 atoms): 1,516 to 4,083 s each on 16 vCPUs (AMD EPYC, Intel Xeon).", "r²SCAN+rVV10 force constants in VASP, 3 runs (100 atoms): 419 to 675 s each on 16 vCPUs (AMD EPYC, Intel Xeon).", "r²SCAN+rVV10 elastic constants in VASP, 6 runs (100 atoms): 637 to 1,459 s each on 16 vCPUs (AMD EPYC).", "HSE06 levels in VASP, 4 runs (100 atoms): 131 to 210 s each on 16 vCPUs (AMD EPYC, Intel Xeon).", "r²SCAN optical spectrum in VASP, 4 runs (100 atoms): 516 to 710 s each on 16 vCPUs (AMD EPYC)."]}